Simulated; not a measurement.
{"formula": "Ag2AsPSe4", "space_group": "P1", "property": "infrared spectrum", "method": {"name": "r²SCAN+rVV10, from the harmonic vibrations at Γ and the Born charges, with the response to a field in r²SCAN", "program": "dft", "known_error": "In our tests of r²SCAN on 200 measured infrared and Raman lines of 41 crystals, half of the frequencies were within 1.6% and nine in ten within 7%, soft ones worst, but no intensity was compared with a measurement."}, "notes": ["By symmetry, the optical modes are 21A, seen in both Raman and infrared spectra.", "Only a few kinds of bond are examined in naming a mode's motion, so it may also stretch others.", "The lines are at their harmonic, transverse frequencies. Stability away from Γ wasn't calculated. Intensities are areas, averaged over directions and for a mole of the formula as it's written. A relative one has the largest as 100. Only the main shares of the kinetic energy are given.", "The remaining notes are on the crystal's structure and ground state.", "r²SCAN+rVV10 puts Cu's and Ag's filled d levels too high, so such a compound's gap is typically 0.6 to 1.1 eV too narrow, and can close."], "caution": "Some of these results are doubtful; see the notes after them.", "structure": {"cell": {"a": 5.795, "b": 5.79, "c": 6.183, "alpha": 90.95, "beta": 91.35, "gamma": 99.41}, "sites": [["Ag", "1a", 0, 0, 0], ["Ag", "1a", -0.0169, 1.0108, 0.4965], ["As", "1a", 0.3582, 0.618, 0.8109], ["P", "1a", 0.5884, 0.3524, 0.3123], ["Se", "1a", 0.2408, 0.4038, 0.1378], ["Se", "1a", 0.3958, 0.2453, 0.6279], ["Se", "1a", 0.6195, 0.9776, 0.2375], ["Se", "1a", 0.9596, 0.6384, 0.7433]], "relaxed_in": "r²SCAN+rVV10", "starting_structure": "a calculated one from the Alexandria database"}, "values": {"infrared_active_lines": 21, "strongest_line_cm-1": 340, "its_intensity_km_per_mol": 108, "total_intensity_km_per_mol": 726, "highest_polar_longitudinal_frequency_cm-1": 380, "lines": [{"frequency_cm-1": 36, "symmetry": "A", "relative_intensity": 1, "raman_active": true, "kinetic_energy": "Ag 55%, Se 43%"}, {"frequency_cm-1": 46, "symmetry": "A", "relative_intensity": 0, "raman_active": true, "kinetic_energy": "Ag 85%"}, {"frequency_cm-1": 57, "symmetry": "A", "relative_intensity": 0, "raman_active": true, "kinetic_energy": "Se 45%, Ag 35%, As 17%"}, {"frequency_cm-1": 59, "symmetry": "A", "relative_intensity": 2, "raman_active": true, "kinetic_energy": "Ag 67%, Se 27%"}, {"frequency_cm-1": 63, "symmetry": "A", "relative_intensity": 0, "raman_active": true, "kinetic_energy": "Se 48%, Ag 33%, As 16%"}, {"frequency_cm-1": 77, "symmetry": "A", "relative_intensity": 12, "raman_active": true, "kinetic_energy": "Ag 45%, Se 39%"}, {"frequency_cm-1": 102, "symmetry": "A", "relative_intensity": 4, "raman_active": true, "kinetic_energy": "Se 43%, Ag 33%, As 21%"}, {"frequency_cm-1": 115, "symmetry": "A", "relative_intensity": 7, "raman_active": true, "kinetic_energy": "Se 72%, As 20%"}, {"frequency_cm-1": 119, "symmetry": "A", "relative_intensity": 11, "raman_active": true, "kinetic_energy": "Se 61%, Ag 21%"}, {"frequency_cm-1": 124, "symmetry": "A", "relative_intensity": 9, "raman_active": true, "kinetic_energy": "Se 81%"}, {"frequency_cm-1": 142, "symmetry": "A", "relative_intensity": 39, "raman_active": true, "kinetic_energy": "Se 74%, Ag 16%"}, {"frequency_cm-1": 147, "symmetry": "A", "relative_intensity": 22, "raman_active": true, "kinetic_energy": "Se 63%, Ag 24%"}, {"frequency_cm-1": 148, "symmetry": "A", "relative_intensity": 22, "raman_active": true, "kinetic_energy": "Se 81%"}, {"frequency_cm-1": 171, "symmetry": "A", "relative_intensity": 18, "raman_active": true, "kinetic_energy": "Se 67%, Ag 31%"}, {"frequency_cm-1": 183, "symmetry": "A", "relative_intensity": 52, "raman_active": true, "kinetic_energy": "Se 57%, Ag 39%"}, {"frequency_cm-1": 224, "symmetry": "A", "relative_intensity": 57, "raman_active": true, "kinetic_energy": "Se 60%, As 38%", "motion": "stretches As–Se"}, {"frequency_cm-1": 240, "symmetry": "A", "relative_intensity": 88, "raman_active": true, "kinetic_energy": "Se 57%, As 41%", "motion": "stretches As–Se"}, {"frequency_cm-1": 271, "symmetry": "A", "relative_intensity": 66, "raman_active": true, "kinetic_energy": "As 51%, Se 49%", "motion": "stretches As–Se"}, {"frequency_cm-1": 318, "symmetry": "A", "relative_intensity": 66, "raman_active": true, "kinetic_energy": "P 73%, Se 26%", "motion": "stretches P–Se"}, {"frequency_cm-1": 340, "symmetry": "A", "relative_intensity": 100, "raman_active": true, "kinetic_energy": "P 73%, Se 25%", "motion": "stretches P–Se"}, {"frequency_cm-1": 376, "symmetry": "A", "relative_intensity": 91, "raman_active": true, "kinetic_energy": "P 76%, Se 24%", "motion": "stretches P–Se"}]}, "ground_state": {"method": "r²SCAN+rVV10", "program": "dft", "energy_above_hull_meV_per_atom": 87, "magnetic_order": "none"}, "notes_on_the_results": {"notes": ["The second strongest line, at 376 cm⁻¹, is 91% as strong as the strongest, so a small error could make them change places.", "The Born charges, as means over directions and each element's atoms, are 0.85 for Ag, 1.70 for As, 1.25 for P and −1.16 for Se. A line's dipole needn't follow from the mean Born charges, since their principal values run from 0.34 to 1.29 for Ag, from 0.65 to 2.90 for As, from 0.18 to 2.43 for P and from −2.52 to −0.17 for Se."]}, "run_times": {"this_property": ["r²SCAN+rVV10 finite-difference Γ-point phonons with their ground state (8 atoms, 90 k-points): 5.5 min on 16 vCPUs (Intel Xeon).", "r²SCAN DFPT permittivity and Born charges with their ground state (8 atoms, 90 k-points, further k-points of its own for the field's response): 62 s on 16 vCPUs (Intel Xeon).", "Together these used 1.8 vCPU-hours."]}}